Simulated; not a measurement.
{"formula": "Ba2IrO4", "space_group": "P2_1/c", "property": "Mössbauer parameters", "of": {"nucleus": "193Ir"}, "method": {"name": "r²SCAN", "program": "dft", "known_error": "These runs use the DFT code's usual PAW data, as the ground state did."}, "notes": ["The hyperfine field rests on the calculated magnetic order, leaves out its orbital and dipolar parts, which can be as large, and isn't given as a value. It has hardly been tested at this nucleus, and may be several times off.", "Spin–orbit coupling is left out, which can move the gradients at and beside Ir. In our tests it moved some heavy elements' by next to nothing, and Bi's in Bi₂Se₃ by over half.", "The gradients are those of the magnetic state, whose order, uneven filling of the orbitals or slight distortion can give a site a gradient or an asymmetry that the structure's symmetry forbids.", "The gradient at Ir depends on how its open d shell is filled, which spin–orbit coupling, left out here, can change. In our tests on four salts of Fe with nearly degenerate d orbitals, the splittings were mostly 1.6 to 3 times too large.", "The remaining notes are on the crystal's structure and ground state.", "With spin–orbit coupling a gap in r²SCAN is usually too narrow, so it needn't be nearer the real one than the gap without.", "The magnetic orders were compared without spin–orbit coupling, which is strong on Ir, and can change which is lowest.", "r²SCAN can choose the wrong magnetic order, or give one to a crystal that really has none."], "caution": "The crystal's structure or ground state is in some doubt; see the notes after the results.", "values": {"sites": {"Ir": {"isomer_shift_mm_per_s": 1.61, "quadrupole_splitting_mm_per_s": 6.48, "Vzz_1e21_V_per_m2": 41.9, "asymmetry": 0.12, "Vzz_axis": "at 81° to its shortest bond (to O)", "contact_hyperfine_field_T": null}}}, "structure": {"cell": {"a": 6.576, "b": 7.483, "c": 11.826, "beta": 118.47}, "sites": [["Ba", "4e", 0.0013, 0.0411, 0.2798], ["Ba", "4e", 0.3529, 0.6757, 0.5816], ["Ir", "4e", 0.3328, 0.1953, 0.5868], ["O", "4e", 0.0631, 0.2424, 0.0981], ["O", "4e", 0.2485, 0.1524, 0.938], ["O", "4e", 0.3493, 0.6931, 0.8716], ["O", "4e", 0.3775, 0.5026, 0.1951]], "relaxed_in": "r²SCAN", "starting_structure": "a guess, made by putting other elements into another crystal's structure, and relaxing or resizing it with learned potentials"}, "ground_state": {"method": "r²SCAN", "program": "dft", "energy_above_hull_meV_per_atom": 67, "magnetic_order": "antiferromagnetic"}, "notes_on_the_results": {"notes": ["The parameters are for atoms at rest. Velocities are for the γ ray of 73 keV. The splitting has the sign of eQVzz, for the ground level's tabulated quadrupole moment Q of +751 mb (Stone, IAEA, INDC(NDS)-0833, 2021).", "At Ir the calculation gives a contact hyperfine field of size 81.3 to 84.5 T.", "By Löwdin's projections in the DFT code, Ir's d orbitals hold 6.93 electrons, and dxy + dx²−y² − (dxz + dyz)/2 − dz² is −0.74, with z along the axis of Vzz. These counts move charge from anions to cations, so they compare only between sites with like neighbours, and to about 0.03 electron. A positive imbalance makes Vzz more positive, but uneven p orbitals, which aren't counted, often outweigh it.", "The isomer shift is against Ir metal, from the density at the nucleus by a straight line that is fitted to the measured shifts of 7 sites. So few sites make the known error itself unsure, and five of them are complex ions, which we calculated in salts of our own choice.", "The remaining notes are on the crystal's structure and ground state.", "Another structure of this formula, one built by analogy with a form of Sr₂IrO₄, in space group I4_1/acd, lies 55 meV per atom below the crystal.", "Another structure of this formula, one from the Materials Project in space group I4/mmm, lies 53 meV per atom below the crystal.", "The ground state's band edges weren't searched for again with spin–orbit coupling, so its gap with that may be too wide.", "Without a U, the gap in r²SCAN of a compound with moments on an open d shell can be several times too narrow."]}, "run_times": {"this_property": ["r²SCAN single point with electric field gradients (56 atoms, 45 k-points, spin-polarised): 61 s on 16 vCPUs (Intel Xeon).", "r²SCAN single point (56 atoms, 45 k-points, spin-polarised): 4.3 min on 16 vCPUs (AMD EPYC).", "Together these used 85 vCPU-minutes."]}}